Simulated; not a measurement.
{"step": "CH3CH(CH3)OH* → CH3C(CH3)OH* + H*", "covered_by": "C6H6*, 3 in the cell, or 1.7 a nm²", "abbreviations": {"C6H6": "benzene, C6H6"}, "face": "Mo(110)", "about": "Part of a network of reactions for the thermal atomic layer deposition of Mo on itself. The slab was cut from the crystal at rev-vdW-DF2's lattice (a = 3.149 Å), and is 6.7 Å thick, with its lowest 50% of atoms held. In rev-vdW-DF2's tests of this slab with Cl, CO and an adatom, a finer k-mesh than the energies' moved an energy of adsorption by up to 0.03 eV (1.5%), a wider cell (where the site was the same) by 0.02 eV (0.8%), and more held layers by 0.02 eV (0.9%), where the percentages are of those energies' mean size. ", "method": "Plane-wave PAW DFT in our DFT code. rev-vdW-DF2 made the structures and vibrations, from starts that learned potentials proposed, and r²SCAN+rVV10, optB88-vdW and RPBE are single points on those structures. optB88-vdW is close kin to rev-vdW-DF2, so their agreement shows little. RPBE has no dispersion, so it binds large fragments too weakly, to the slab and to each other. A star marks what is adsorbed. Energies are electronic, with no zero-point energy unless they say so. PET-MAD ran with D3 dispersion. The slab is Mo100, with its lowest 50 atoms held, in a cell of 1.75 nm² by 25 Å, with a dipole correction. Its k-mesh is 2×2 shifted for structures and 3×3 for energies, which are extrapolated from a Gaussian smearing of 0.2 eV. Each energy had a search for lower electronic states. rev-vdW-DF2's also tested for a magnet, and the other methods have spin only where it found one. In a bond or a structure the slab's atoms are marked (s) and the layer's (l), and z is from the slab's highest atom under the layer alone. Atoms count as bonded within 1.22 times the sum of their covalent radii plus 0.1 Å, and hollows of different stacking aren't told apart. Wavenumbers are with the slab held still, so by the reduced mass the stretch of a bond to one of its atoms is too low, by up to about half where that atom is much the lighter. The layer is held still too, so the stretch of a heavy atom's bond to one of its light atoms can be several times too low. The layer's copies are spectators, and whatever the equation names is added to them. Every structure has that same count, which stay whole on the slab but are arranged anew, and its energy is taken against the layer alone, as its own search arranged it, which needn't be the lowest way. What is added can squeeze the spectators into the rest of a small cell, which can cost more than on a wide face at this coverage. Only a metal atom that is added, bare or in a complex, may bond to spectators, and not if one of its ligands is their like. Any other bond to one counts as another species, and so as another step. Whether such a layer would form, or last at a process's temperature, isn't tested here. Each reactant and product is at its lowest found, in a cell of its own with the whole layer.", "the_layer_alone_in_rev-vdW-DF2": {"copies_by_their_bonds": {"C to 1 Mo (×3); C to 2 Mo (×2); C to 3 Mo": 3}}, "search": "The learned potential PET-MAD began 18 scans and 40 guesses with the bonds half made, tried tops in 112 further arrangements of the spectators, and refined the lowest. DFT tried 3 of its lowest paths, and a lower one may exist. Moves between sites, of the spectators too, are taken to be faster than the step.", "known_errors": ["Against 15 barriers of small molecules on Ru, Rh, Ir and NiAl, derived from measurements (three are those of functionals that match molecular beams, one of them RPBE), the mean absolute error was 0.41 eV (46% of the mean size) in rev-vdW-DF2, 0.50 (55%) in r²SCAN+rVV10, 0.35 (39%) in optB88-vdW and 0.16 (18%) in RPBE. On average rev-vdW-DF2 put the 7 from the gas 0.56 eV (77%) too low, the 5 splittings on the surface 0.29 eV (31%) too low and the 3 recombinations 0.28 eV (22%) too high. In rev-vdW-DF2, 29 differences between them of over 0.2 eV (0.87 on average) were 58% off, and 86% had the right sign. So rev-vdW-DF2 missed our pass mark (0.2 eV and 25%, with differences under 50% off and 85% right in sign). RPBE met it. Trends between faces are barely tested. No measured case had a halogen, a precursor or a large ligand, or was on Mo or a silicide.", "That check is of clean faces. Among spectators only two values were checked, water's binding among O on Ru and CO's barrier to burning among O on Rh (with 0.44 of a layer, against the measured 0.5), and the mean absolute error was 0.18 eV (20% of the mean size) in rev-vdW-DF2, 0.33 (37%) in r²SCAN+rVV10, 0.18 (21%) in optB88-vdW and 0.27 (30%) in RPBE. These are too few for a pass.", "A lower arrangement may exist. A fragment that is no step's reactant has seldom had such a start.", "Of 161 random states and tops on covered faces, a search twice as long from another seed found one lower by over 0.1 eV for 29 (18%), by 1.12 eV at most, and only a higher one for 25. It found one for 1 of the 2 that had none.", "In 14 random cases with no spin in the narrower cells, VASP's r²SCAN+rVV10 gave the saddles' heights over their two ends within 0.008 eV of this program's on average (1.0% of their mean size), and 0.04 eV at worst."], "outcome": "The top is a saddle that was converged on DFT's forces, with a negative curvature along its mode. DFT relaxations from its two sides gave the structures before and after it. Those could stop at 0.05 eV/Å, so either may be a shelf and no true minimum.", "top_above_the_reactants_eV": {"covered": {"rev-vdW-DF2": 0.94, "r²SCAN+rVV10": 1.0, "optB88-vdW": 0.99, "RPBE": 1.12, "range": "0.18 eV, 18% of their mean size (0.06 eV without RPBE)"}, "clean": {"rev-vdW-DF2": 0.88, "r²SCAN+rVV10": 0.92, "optB88-vdW": 0.95, "RPBE": 1.1}}, "top_above_the_free_molecule_eV": {"covered": {"rev-vdW-DF2": 0.1, "r²SCAN+rVV10": 0.03, "optB88-vdW": 0.07, "RPBE": 1.37, "range": "1.34 eV, 341% of their mean size (0.07 eV without RPBE)", "signs": "too near zero to tell"}, "clean": {"rev-vdW-DF2": -0.15, "r²SCAN+rVV10": -0.27, "optB88-vdW": -0.13, "RPBE": 0.97}}, "rise_of_the_top_from_the_clean_face_eV": {"rev-vdW-DF2": 0.25, "r²SCAN+rVV10": 0.31, "optB88-vdW": 0.2, "RPBE": 0.4, "range": "0.20 eV, 69% of their mean size (0.11 eV without RPBE)", "signs": "agree"}, "rates": {"about": "By transition-state theory, at kT/h over the highest in free energy of the top and the two sides, with no tunnelling, diffusion or count of equivalent paths. Where two fragments meet, a constant is per site, and is to be multiplied by both coverages. The adsorbate's atoms vibrate harmonically on a rigid slab, with imaginary modes and those under 50 cm⁻¹ raised to that, which understates the entropy of what is loosely bound. They leave out the layer's own vibrations and the entropy of its arrangements. The products apart have no energy here, so no rise to them is counted.", "°C": [200, 300, 400], "forward": {"rev-vdW-DF2_zero_point_change_to_the_top_eV": -0.2, "rev-vdW-DF2_prefactor_over_the_top_at_300_°C_per_s": "2.6e+12", "log10_rate_constant_per_s": {"rev-vdW-DF2": [4.5, 6.0, 7.0], "r²SCAN+rVV10": [3.8, 5.4, 6.5], "optB88-vdW": [3.9, 5.5, 6.6], "RPBE": [2.6, 4.3, 5.6], "range": [1.9, 1.7, 1.4], "range_without_RPBE": [0.7, 0.6, 0.5]}}, "from_the_gas": {"about": "Of an ideal gas that is trapped at every collision, and then either leaves or takes this step, on 15 sites a nm². It assumes a free way to where the path begins, which may be a ready hole in the layer, so the real chance may be orders of magnitude lower.", "collisions_per_site_and_s_at_10_Pa": [10000.0, 9500.0, 8700.0], "log10_chance_per_collision_if_the_way_in_is_free": {"rev-vdW-DF2": [-3.8, -3.8, -3.7], "r²SCAN+rVV10": [-3.1, -3.2, -3.2], "optB88-vdW": [-3.5, -3.5, -3.5], "RPBE": [-17.4, -15.0, -13.3], "range": [14.3, 11.8, 10.1], "range_without_RPBE": [0.7, 0.6, 0.5]}}}, "in_rev-vdW-DF2": {"apart": {"CH3CH(CH3)OH*": "O to 2 Mo", "H*": "H to 3 Mo"}, "along_the_path": {"before": {"eV_against_the_top_on_the_structures_mesh": -0.95, "parting_C5–H6_Å": 1.11, "bonded": "O to 1 Mo"}, "top": {"eV_against_the_top_on_the_structures_mesh": 0.0, "parting_C5–H6_Å": 1.53, "bonded": "C to 1 Mo; H to 1 Mo; O to 1 Mo"}, "after": {"eV_against_the_top_on_the_structures_mesh": -1.03, "parting_C5–H6_Å": 2.72, "bonded": "C to 1 Mo; H to 3 Mo; O to 1 Mo"}}, "at_the_top": {"bonds_to_the_slab_Å": {"C5–Mo(s)": [2.58], "H6–Mo(s)": [1.82], "O11–Mo(s)": [2.33]}, "own_bonds_Å": {"C1–C5": 1.52, "C5–C7": 1.52, "C5–O11": 1.47}, "bader_charge_e": -0.45, "bader_charges_e": {"C1": 0.03, "C5": 0.24, "C7": 0.02, "O11": -1.06}, "work_function_eV": {"the_layer_alone": 3.73, "with_it": 3.58}, "wavenumbers_cm-1": "1061i 57 90 105 161 196 223 250 286 365 406 474 486 622 731 889 913 969 1062 1071 1127 1262 1338 1351 1395 1408 1422 1427 1734 2861 2876 2952 2968 3001 3004 3108", "to_the_nearest_spectators_Å": ["O11–H(l) 2.78", "H2–H(l) 2.78", "H3–H(l) 2.89"], "structure_Å": "C1 0.00 0.00 3.14; H2 -0.80 0.72 3.35; H3 -0.44 -0.82 2.54; H4 0.37 -0.42 4.09; C5 1.14 0.67 2.39; H6 0.11 1.04 1.33; C7 1.76 1.78 3.22; H8 1.98 1.41 4.25; H9 1.06 2.62 3.30; H10 2.69 2.17 2.77; O11 2.10 -0.42 2.17; H12 2.98 0.02 1.95; Mo(s) 1.19 1.55 -0.03; Mo(s) 2.15 -0.99 -0.09; H(l) 2.37 -3.14 2.64; H(l) -3.27 1.74 2.56; H(l) -2.60 -2.75 2.63"}}, "notes": ["Some of the clean face's values are from a cell of another width.", "In RPBE the reactant lies above the free molecule at this structure, so barriers and rates from that state mean little there."], "doubts": ["The barrier to getting through the layer from the gas has no estimate here, and may be what limits this step."], "run_times": ["a search for a fragment's layers with the learned potential PET-MAD (172 atoms): 2,164 s on 16 vCPUs (Intel Xeon).", "anneals by molecular dynamics, and relaxations with a learned potential, and not DFT (136 atoms): 90 s on one shared H100.", "relaxations with a learned potential, and not DFT (136 atoms): 2 s on one shared H100.", "rev-vdW-DF2 relaxation of a slab in our DFT code, 4 runs (136 atoms): 226 to 452 s each on 16 vCPUs (AMD EPYC).", "rev-vdW-DF2 single point on a slab in our DFT code, with a search for lower electronic states, 3 runs (136 to 148 atoms): 68 to 591 s each on 16 vCPUs (AMD EPYC).", "a search for a fragment's poses with the learned potential PET-MAD (112 atoms): 596 s on 16 vCPUs (AMD EPYC).", "a search for a step's saddles with the learned potential PET-MAD, 2 runs (112 to 148 atoms): 2,188 to 2,535 s each on 16 vCPUs (AMD EPYC, Intel Xeon).", "a search for a fragment's poses among spectators with the learned potential PET-MAD (148 atoms): 922 s on 16 vCPUs (AMD EPYC).", "rev-vdW-DF2 search for a saddle and its ends in our DFT code, with the learned potential PET-MAD choosing the steps (148 atoms): 3,200 s on 16 vCPUs (Intel Xeon).", "r²SCAN+rVV10 single point on a slab in our DFT code, with a search for lower electronic states, 2 runs (136 to 148 atoms): 278 to 562 s each on 16 vCPUs (AMD EPYC).", "optB88-vdW single point on a slab in our DFT code, with a search for lower electronic states, 2 runs (136 to 148 atoms): 112 to 284 s each on 16 vCPUs (AMD EPYC, Intel Xeon).", "RPBE single point on a slab in our DFT code, with a search for lower electronic states, 2 runs (136 to 148 atoms): 104 to 108 s each on 16 vCPUs (AMD EPYC).", "rev-vdW-DF2 force constants of an adsorbate by finite differences in our DFT code, 2 runs (148 atoms): 1,596 to 1,697 s each on 16 vCPUs (AMD EPYC, Intel Xeon)."]}